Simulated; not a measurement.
{"formula": "ZnGa2S4", "space_group": "I-4", "property": "point defect", "of": {"defect": "Cr on Zn's site"}, "method": {"name": "r²SCAN supercell at one k-point, searched from several starting structures in PBEsol, corrected for its size, and set against HSE06's band edges", "program": "VASP 6.6.1, with our DFT code for the band edges and the permittivity, and pydefect 0.10.1 for the correction", "known_error": "Twenty-nine levels of Ti to Cu, nearly all in tetrahedral semiconductors, were 0.2 eV from measured ones on average, but both in gaps of over 3.5 eV were 0.8 too high; formation energies were 0.5 eV off for Schottky and Frenkel pairs, nearly all in halides, and a like calculation of neutral oxygen vacancies was 0.8 eV off."}, "notes": ["Charges from +4 to −4 were calculated, in a supercell of 56 atoms whose images lie 10.6 Å apart. There, at one mean-value k-point, away from Γ, VASP relaxed 54 defect structures with PBEsol, and then, with r²SCAN, the best at each charge that the defect held. A relaxation stops, often at its first step in the second functional, once it is predicted to gain under 4 meV more in the first or 8 meV in the second, and that gain is counted. One that runs out of steps may have up to 50 meV left. The size correction (after Kumagai and Oba) uses a static permittivity of 8.4 to 8.9 by axis.", "Where Cr has a partly filled d or f shell, its levels are less sure, since r²SCAN misplaces such a shell.", "The remaining notes are on the crystal's structure and ground state.", "The gap in r²SCAN is typically 20 to 30% too narrow, by our tests."], "caution": "Some of these results are doubtful; see the notes after them.", "values": {"host_band_gap_eV": 3.54, "stable_charges": [2, 1, 0, -1], "transition_levels": [{"charges": "+2/+1", "above_valence_band_eV": 0.4, "below_conduction_band_eV": 3.15}, {"charges": "+1/0", "above_valence_band_eV": 1.29, "below_conduction_band_eV": 2.25}, {"charges": "0/-1", "above_valence_band_eV": 2.57, "below_conduction_band_eV": 0.97}], "formation_energy_with_fermi_level_at_valence_band_top_eV": {"+3": 0.1, "+2": -0.73, "+1": -0.33, "0": 0.96, "-1": 3.53}, "formation_energy_with_fermi_level_in_mid_gap_eV": 0.96, "growth_for_these_energies": {"favours_the_defect": "most", "chemical_potentials_from_elements_at_0_K_eV": {"Cr": -1.16, "Zn": -1.09}, "in_equilibrium_with": ["solid GaS from the Materials Project", "solid GaCrS₃ (structure by analogy)"]}, "unpaired_electrons": {"+2": 2, "+1": 3, "0": 4, "-1": 5}, "capture_of_a_carrier": {"charge_before": 1, "captures": "electron", "zero_phonon_line_eV": 2.25, "relaxation_energy_eV": 0.4, "mean_phonon_energy_meV": 36, "huang_rhys_factor": 11.0, "classical_barrier_to_nonradiative_capture_eV": 2.15, "emission_peak_if_radiative_eV": 1.85, "emission_width_at_300_K_eV": 0.36}}, "structure": {"cell": {"a": 5.311, "c": 10.399}, "sites": [["Zn", "2a", 0, 0, 0], ["Ga", "2b", 0, 0, 0.5], ["Ga", "2c", 0, 0.5, 0.25], ["S", "8g", 0.241, 0.2503, 0.6301]], "relaxed_in": "r²SCAN", "starting_structure": "a calculated one from the Materials Project"}, "ground_state": {"method": "r²SCAN", "program": "our DFT code", "energy_above_hull_meV_per_atom": 0, "magnetic_order": "none"}, "notes_on_the_results": {"notes": ["Aligned by the mean electrostatic potential, HSE06's valence-band top lies 0.41 eV below r²SCAN's, and its conduction-band bottom 0.20 eV above r²SCAN's, whose gap is 2.93 eV with the supercell's settings. Unless it is said below, a deep level stays put while those edges move, so its depth changes by that edge's shift.", "At a charge of +2, with two unpaired electrons and 84% of the atoms' spin on one Cr, it has 4 S at 2.22 Å, where Zn had 4 S at 2.34 Å. At a charge of +1, with three unpaired electrons and 90% of the atoms' spin on one Cr, it has 4 S at 2.29 to 2.31 Å, where Zn had 4 S at 2.34 Å. At a charge of 0, with four unpaired electrons and 93% of the atoms' spin on one Cr, it has 4 S at 2.38 Å, where Zn had 4 S at 2.34 Å. At a charge of −1, with five unpaired electrons and 92% of the atoms' spin on one Cr, it has 4 S at 2.42 Å, where Zn had 4 S at 2.34 Å.", "At a charge of +1 the defect can capture an electron from the conduction-band bottom, which frees 2.25 eV. The atoms then move, by 2.4 amu^½ Å in mass-weighted distance, and give 0.40 eV to phonons, so the emission peaks at 1.85 eV. Of that relaxation, 0.11 eV is the correction for the cell's size, mostly for the ions' polarisation beyond it. The motion and its forces are only those within the cell. By the forces that set off that motion, the phonons' mean energy is 36 meV, and so the Huang–Rhys factor is 11. That makes the band 0.28 eV wide at half its height in the cold, and 0.36 eV at 300 K. The two states' parabolas cross 2.1 eV up, which is the classical barrier to capture without light. Any error in HSE06's gap passes into these energies. Stiff modes rule the phonons' mean energy, so the Huang–Rhys factor is a lower bound. This isn't the light of a transition within Cr's own d or f shells, which wasn't calculated. In our tests in GaN, this method's emission peaks were 0.15 to 0.9 eV too low.", "With the Fermi level at the valence-band top, the formation energy is 1.00 eV at a charge of +4, 9.06 eV at −2, 12.01 eV at −3 and 17.14 eV at −4. By these runs those charges are never stable, and in a larger cell the defect may not keep them.", "With the Fermi level less than 0.36 eV above the valence-band top, or less than 0.01 eV below the conduction-band bottom, its energy is below zero, so it would form until it had pushed the Fermi level back.", "At a charge of +3, where it isn't stable, the last carriers may be the band's own, which only so small a cell holds near the defect. The size correction reaches 1.8 eV, so the energy at a charge of +3 is less sure. The level (+2/+1) lies inside r²SCAN's own valence band, and would leave the gap if it moved with that edge to HSE06's. Only the nearest neighbours are listed, so longer bonds may be left out. HSE06 often makes so wide a gap too narrow, by a few tenths of an eV or, in the widest, by over 2 eV, so levels may lie further from one edge or both than is given, and one just inside the true gap may be missed. The edges' error also passes into the formation energies of charged states, and of those with a shallow or localised carrier."]}, "run_times": {"this_property": ["Our DFT code, r²SCAN single point (7 atoms, 75 k-points): 6 s on 4 vCPUs (AMD EPYC).", "Our DFT code, HSE06 single point with band energies (7 atoms, 75 k-points, bands at 3 k-points): 35 s on 16 vCPUs (AMD EPYC).", "Our DFT code, r²SCAN single point with band energies (7 atoms, 128 k-points, bands at 4 k-points): 7 s on 4 vCPUs (AMD EPYC).", "Our DFT code, r²SCAN DFPT Γ-point phonons, permittivity and Born charges with their ground state (7 atoms, 5×5×5 k-mesh, further k-points of its own for the field's response): 15 s on 16 vCPUs (AMD EPYC).", "pydefect, finite-size charge corrections, 58 runs: 2 to 4 s each on 4 vCPUs, summing to 2.3 min.", "Its runs, timed or not, include those on the perfect crystal, and any on an element, but not those behind its hull of competing phases."]}}